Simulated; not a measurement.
{"formula": "CaFeOSe", "space_group": "Pnma", "property": "electronic permittivity and Born charges", "method": {"name": "HSE06 perturbation theory, with the ions held, on the structure from r²SCAN, in its magnetic order", "program": "dft", "known_error": "In our tests of HSE06 on 15 magnetic insulators, beside four in which it gave no value or didn't finish, the electronic permittivity was typically 6% from the measured one, and no crystal's mean error was much over 10%, except in two compounds of Eu, whose values were 20 and 51% too high."}, "notes": ["The indices and the reflectance, at normal incidence, hold well below the gap and above the vibrations, and the polarisability is by Clausius and Mossotti's relation. A single permittivity is a mean over directions, and the single index and the reflectance follow from the mean electronic permittivity. The principal indices are listed lowest first, and the birefringence is their spread.", "Tensors have x along a and y in the plane of a and b, and a Born tensor is that of the atom at its site's listed position, with a row for each direction of the field.", "The structure's stability wasn't tested in HSE06.", "The remaining notes are on the crystal's structure and ground state.", "r²SCAN can choose the wrong magnetic order, or give one to a crystal that really has none.", "r²SCAN puts the magnetic metals Cr, Fe and Co too low in energy beside many of their compounds, so this crystal's energy above the hull may be too high."], "caution": "Some of these results are doubtful; see the notes after them.", "values": {"electronic_permittivity": 4.91, "refractive_index": 2.22, "principal_refractive_indices": [2.161, 2.186, 2.297], "birefringence": 0.136, "reflectance_below_the_gap": 0.143, "electronic_polarisability_Å3_per_formula_unit": 10.1, "electronic_permittivity_tensor": [[4.78, 0, 0], [0, 5.27, 0], [0, 0, 4.67]], "born_charges_e": [{"site": "Ca", "mean": 2.48, "tensor": [[2.45, 0, -0.17], [0, 2.53, 0], [-0.1, 0, 2.46]]}, {"site": "Fe", "mean": 1.89, "tensor": [[2.29, 0, -0.47], [0, 1.54, 0], [-0.24, 0, 1.83]]}, {"site": "O", "mean": -2.36, "tensor": [[-2.74, 0, 0.32], [0, -1.89, 0], [0.49, 0, -2.45]]}, {"site": "Se", "mean": -2.01, "tensor": [[-2.01, 0, 0], [0, -2.18, 0], [0.11, 0, -1.84]]}]}, "structure": {"cell": {"a": 5.897, "b": 3.91, "c": 13.034}, "sites": [["Ca", "4c", 0.2467, 0.25, 0.0818], ["Fe", "4c", 0.1137, 0.25, 0.7928], ["O", "4c", 0.2995, 0.25, 0.6751], ["Se", "4c", 0.2432, 0.25, 0.4029]], "relaxed_in": "r²SCAN", "starting_structure": "a calculated one from the Materials Project"}, "ground_state": {"method": "r²SCAN", "program": "dft", "energy_above_hull_meV_per_atom": 45, "magnetic_order": "antiferromagnetic"}, "notes_on_the_results": {"notes": ["Where the gap without exact exchange is narrow or closed, as it is here, HSE06's electronic permittivity can be far off.", "The remaining notes are on the crystal's structure and ground state.", "Without a U, the gap in r²SCAN of a compound with moments on an open d shell can be several times too narrow."]}, "run_times": {"this_property": ["HSE06 single point (16 atoms, 24 k-points, spin-polarised): 95 s on 16 vCPUs (Intel Xeon).", "HSE06 DFPT permittivity and Born charges with their ground state (16 atoms, 24 k-points, further k-points of its own for the field's response, spin-polarised): 23 min on 32 vCPUs (Intel Xeon).", "Together these used 13 vCPU-hours."]}}